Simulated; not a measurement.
{"formula": "MgPtTaO6", "space_group": "P4_2nm", "property": "band gap", "method": {"name": "HSE06, without phonons or spin–orbit coupling", "program": "The DFT code, with its own PAW data", "known_error": "We have no test on such magnets, and in our tests on 44 magnetic insulators of 3d metals HSE06 missed the measured gap by 0.7 eV on average."}, "notes": ["HSE06 with spin–orbit coupling isn't set up here for magnets.", "Spin–orbit coupling, which is left out, may change this gap.", "The remaining notes are on the crystal's structure and ground state.", "Without a U, r²SCAN can turn an insulating oxide or halide with moments into a metal.", "r²SCAN can give a metal moments that are too large, or that the real one lacks, and can choose the wrong order."], "caution": "Some of these results are doubtful; see the notes after them.", "structure": {"cell": {"a": 4.663, "c": 9.233}, "sites": [["Mg", "2a", 0, 0, 0], ["Pt", "2a", 0, 0, 0.3316], ["Ta", "2a", 0, 0, 0.669], ["O", "4c", 0.1888, 0.1888, 0.4996], ["O", "4c", 0.1979, 0.1979, 0.1715], ["O", "4c", 0.2036, 0.2036, 0.8243]], "relaxed_in": "r²SCAN", "starting_structure": "a calculated one from the Alexandria database"}, "values": {"band_gap_eV": 0.2, "gap_type": null, "least_direct_gap_eV": null, "band_gap_with_spin_orbit_eV": null, "sizes_of_the_largest_moments_within_atomic_spheres_μB": {"Pt": 0.37, "O": 0.12}}, "ground_state": {"method": "r²SCAN", "program": "dft", "energy_above_hull_meV_per_atom": 78, "band_gap_eV": 0.0, "band_gap_with_spin_orbit_eV": 0.0, "magnetic_order": "ferromagnetic"}, "notes_on_the_results": {"notes": ["By itself the majority spin has a gap of 3.11 eV, and the minority spin one of 0.20.", "The band edges were sought over the whole zone, but the least direct gap wasn't.", "HSE06's state is the lowest that the DFT code found in a search among other orbitals, spin states and valences, in the ground state's cell and magnetic order.", "It lies 0.1 meV per atom below the state that HSE06 reaches without a search, which has no gap.", "So the result hangs on a very small difference in energy.", "Its electrons have less symmetry than the structure, which wasn't relaxed in that state.", "A distortion would probably widen the gap.", "The search can miss a lower state, and doesn't try orders of the charges or orbitals that need a larger cell.", "The gap is from a k-mesh of 64 points, and changes by under 1% on one of 198.", "HSE06 can hold up moments and open a false gap in a compound of a 4d or 5d metal that is really a metal, as many ruthenates and molybdates are.", "The remaining notes are on the crystal's structure and ground state.", "Spin–orbit coupling takes the ground state's density of states at the Fermi level from 0.27 to 0.47 per eV per atom.", "Spin–orbit coupling takes the ground state's largest spin moment from 0.29 to 0.20 μB."]}, "run_times": {"this_property": ["HSE06 single point (18 atoms, 64 k-points, spin-polarised): 47 s on 16 vCPUs (Intel Xeon).", "HSE06 search for a lower state of the electrons (18 atoms, 64 k-points, spin-polarised): 12 min on 16 vCPUs (Intel Xeon).", "HSE06 single point with a search for the band edges (18 atoms, 64 k-points, spin-polarised): 62 s on 16 vCPUs (Intel Xeon).", "HSE06 single point with a search for the band edges, on a denser k-mesh (18 atoms, 198 k-points, spin-polarised): 4.4 min on 16 vCPUs (Intel Xeon).", "Together these used 4.9 vCPU-hours."]}}